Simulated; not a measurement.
{"property": "hyperfine couplings of a paramagnetic defect, as ESR and ENDOR would see them", "host": "α-Al₂O₃", "formula": "Al2O3", "defect": "Rh on a site of Al", "symbol": "Rh_Al", "charge": -2, "spin_S": "1", "method": "Every coupling is calculated by DFT, and not measured, in the plane-wave PAW program VASP 6.6.1 (a patched build), with the tensors as in Szász, Hornos, Marsman and Gali (Phys. Rev. B 88, 075202). Each is under its method's name: the screened hybrid HSE06; DD-PBE0, an unscreened hybrid with a share of 1/ε∞ = 0.322 of exact exchange (with ε∞ from r²SCAN in our DFT code); the meta-GGA r²SCAN; or the GGA PBEsol. With less exact exchange a trapped carrier tends to spread further. The cell has 190 sites, on r²SCAN's lattice from our DFT code, with the Γ point alone, a cutoff of 400 eV and the PAW files Al_GW, O and Rh_sv_GW. The starting structure and the spin came from an earlier search over sites, shapes and spins, in r²SCAN and HSE06 in our DFT code. HSE06 relaxed it at that spin, aiming at forces under 0.05 eV/Å. Each method was then made self-consistent at that one structure and spin, from HSE06's orbitals. The contact term includes VASP's perturbative term for the core's polarisation at O and Rh, which VASP finds with a GGA's potential in every method. It leaves out the frozen core's polarisation at Al. No zero-field splitting is given, since this method can't give one for spins on heavier atoms or on separate anions. The calculation is scalar-relativistic, with no spin–orbit coupling, and so has no g shift and no orbital term. It has no vibrations either. Nuclear spins, moments and abundances are from EasySpin's table, after Stone (IAEA INDC(NDS)-0658 and 0650).", "lab_check": "For transition-metal guests' own nuclei, the method missed its check against 28 measured couplings: HSE06's median error in a coupling's size was 39%, with 8 within 30%. DD-PBE0's was 39%, r²SCAN's 51% and PBEsol's 48%. Even the 16 d³ and d⁵ ions of V to Fe, which have little orbital moment, were all too small in size in HSE06, by 30 to 57%. The 5 d⁷ and d⁸ ions of Co, Ni and Cu, whose orbital term is left out, were all too large, by 15 to 216%. For nuclei other than transition-metal guests' own, the method passed its check against 73 measured couplings of 45 centres: HSE06's median error in a coupling's size was 7%, with 65 within 30%. DD-PBE0's was 7%, r²SCAN's 10% and PBEsol's 19%. HSE06's median error in 16 measured quadrupole couplings' sizes was 8%, and 58 of 71 centres had the point group of their source's model. Signs weren't checked, and many of the measured values were read from abstracts or from others' tables. Another 8 measured centres have no finished calculation.", "known_error": "In tests in HSE06 on a few centres, the largest coupling of the atom with the most spin changed by up to 7% in a cell twice as large (5 centres, in SiC, AlN, Si₃N₄ and HfO₂), by up to 3% with a higher cutoff and finer grids (9 centres), and by under 1% when relaxed further (10). In the first two of those tests, weaker couplings changed by up to 11% and 6%. All of those were at the Γ point. For five more centres in smaller cells of InGaZnO₄, In₂O₃ and ZnO, three of them at a mean-value point, the higher cutoff and finer grids changed none by over 4%. In narrower gaps the spin reaches further, and the errors are larger: for Se⁺ in Si, in PBEsol, 512 sites on a mesh changed the nearest Si's coupling by about 20%, and a weaker one by over a factor of two. Each PAW file was tested on a few small radicals or free ions, against all-electron X2C in PySCF in the same functional, with the coupling's operator by our own code. Each isotope below has VASP's error in a for the worst test with s-like spin, and for the worst with pure p or d spin, whose a comes from polarisation alone, where there was such a test. Those errors are percentages of the all-electron HSE06 value, and a positive one lies on the side away from zero. With p or d spin, much of r²SCAN's and PBEsol's difference from HSE06 in a is this error in the core's treatment, so b and the atoms' spins compare the functionals more fairly. The field gradients weren't tested in that way. Quadrupole couplings of B, Zn, Ga, Ge and In may be somewhat off. Searching 47 defects again, with three times the random moves, found a state that was over 0.1 eV lower at 5 of their 154 stable charges (3%), all in oxides.", "definitions": "Couplings are for H = S·A·I, with the state's whole spin S, and include the sign of the isotope's magnetic moment. The isotropic part a is the contact term. The axial part b is half of the dipolar principal value of largest size, so an axial tensor has a + 2b along its axis and a − b across it. At g = 2, 28.0 MHz splits a line by 1 mT. Vzz is the electric field gradient's principal value of largest size, and η is |Vxx − Vyy|/|Vzz|. In the methods other than HSE06, b and Vzz are from the principal values whose axes lie nearest to HSE06's. An atom's spin is the net spin, in electrons, of all the space that is nearer to it than to any other atom, so a vacancy's is shared among its neighbours. The parts by angular momentum are those within its PAW sphere, which misses much of a diffuse orbital and can take in some of a neighbour's. Places are in Å from the defect's middle. They and the axes are in the Cartesian frame of the primitive cell below. A small v is a vacancy.", "notes": ["Spin lies in the d shell of Rh. Except in high-spin d⁵ and octahedral d³, the missing orbital term can change its couplings by up to a factor of three, or even their sign.", "The quadrupole coupling of Al may be somewhat too small, through its PAW file."], "structure_in_HSE06": {"in_words": "One Rh lies on a 6-fold site of Al, with 6 O at 2.13 to 2.27 Å and 4 Al at 2.66 to 2.75 Å.", "atoms_as_element_x_y_z_spin": ["Rh 0.00 0.00 0.00 1.63", "O -1.10 -1.62 0.83 0.05", "O 1.96 -0.14 0.83 0.05", "O -0.85 1.76 0.83 0.05", "O 0.84 -1.36 -1.60 0.06", "O -1.60 -0.05 -1.60 0.06", "O 0.76 1.41 -1.60 0.06"]}, "spin_on_all_atoms_by_element": {"HSE06": {"Al": 0.0, "O": 0.37, "Rh": 1.63}, "DD-PBE0": {"Al": 0.0, "O": 0.35, "Rh": 1.65}, "r²SCAN": {"Al": 0.0, "O": 0.39, "Rh": 1.6}, "PBEsol": {"Al": 0.01, "O": 0.46, "Rh": 1.53}}, "isotopes": {"¹⁰³Rh": {"I": "1/2", "γ/2π_MHz/T": -1.348, "natural_abundance_percent": 100.0, "tests_on_radicals": {"with pure d spin": {"all_electron_a_in_HSE06_MHz": 95.3, "VASP's_error_percent": {"HSE06": 2, "r²SCAN": 7, "PBEsol": 1}}}}, "¹⁷O": {"I": "5/2", "γ/2π_MHz/T": -5.774, "Q_barn": -0.0256, "natural_abundance_percent": 0.038, "tests_on_radicals": {"with s-like spin": {"all_electron_a_in_HSE06_MHz": -275, "VASP's_error_percent": {"HSE06": 3, "r²SCAN": 15, "PBEsol": 6}}, "with pure p spin": {"all_electron_a_in_HSE06_MHz": -58.8, "VASP's_error_percent": {"HSE06": 5, "r²SCAN": 69, "PBEsol": 19}}, "VASP's_error_in_b_in_HSE06_percent": 2}}, "²⁷Al": {"I": "5/2", "γ/2π_MHz/T": 11.103, "Q_barn": 0.1466, "natural_abundance_percent": 100.0, "tests_on_radicals": {"with s-like spin": {"all_electron_a_in_HSE06_MHz": 640, "VASP's_error_percent": {"HSE06": -1, "r²SCAN": -5, "PBEsol": 0}}, "with pure p spin": {"all_electron_a_in_HSE06_MHz": -118, "VASP's_error_percent": {"HSE06": 4, "r²SCAN": 11, "PBEsol": -4}}, "VASP's_error_in_b_in_HSE06_percent": 0}}}, "about_the_shells": "No symmetry was imposed on the runs. The approximate point group has those of the crystal's operations that keep the nearby atoms within 0.07 Å (0.2 Å in a flexible network, if its bonds match), and the main spins and their couplings within 15%, in HSE06 or on a mesh if one was run. Spins and tensors are averaged over it, since the supercell and its k-point often have less symmetry than the defect. Where they split like nuclei by more than that, the group found is too low. A shell is the nuclei of one element that lie about as far from the defect's middle and whose principal values match within about 5% of the largest, by symmetry or by chance. Its values are their mean, and its place, neighbours and axis are those of one of them. Only the defect's own atoms, those with the most spin and the most strongly coupled are given, and none that lies nearly as close to the defect's image in the next cell. The values are for one frozen structure, whose spin can be gathered on fewer atoms than ESR finds. A real centre that hops or tunnels between like distortions shows their average, and one on another of the host's sites may differ.", "approximate_point_group": "C3", "shells": [{"nucleus": "¹⁰³Rh", "count": 1, "role": "the defect's own and the one with the most spin in HSE06", "place_Å": "0.00 0.00 0.00", "neighbours": "6 O at 2.13 to 2.27 Å", "spin_on_each_atom": {"HSE06": 1.63, "DD-PBE0": 1.65, "r²SCAN": 1.604, "PBEsol": 1.529}, "spin_in_its_sphere_in_HSE06": {"s": 0.002, "p": 0.004, "d": 1.608, "f": 0.001}, "isotropic_a_MHz": {"HSE06": 68.0, "DD-PBE0": 75.8, "r²SCAN": 82.9, "PBEsol": 42.1}, "core's_part_of_a_in_HSE06_MHz": 16.0, "axial_b_MHz": {"HSE06": 1.47, "DD-PBE0": 1.47, "r²SCAN": 1.29, "PBEsol": 1.46}, "principal_values_in_HSE06_MHz": [71.0, 66.5, 66.5], "axis_of_b_in_HSE06": "0.00 0.00 1.00"}, {"nucleus": "¹⁷O", "count": 3, "place_Å": "-1.60 -0.05 -1.60", "from_the_nearest_atom_with_the_most_spin_Å": 2.27, "neighbours": "3 Al at 1.78 to 1.91 Å and 1 Rh at 2.27 Å", "spin_on_each_atom": {"HSE06": 0.064, "DD-PBE0": 0.061, "r²SCAN": 0.067, "PBEsol": 0.077}, "spin_in_its_sphere_in_HSE06": {"s": 0.007, "p": 0.045}, "isotropic_a_MHz": {"HSE06": -31.7, "DD-PBE0": -31.5, "r²SCAN": -33.7, "PBEsol": -33.6}, "core's_part_of_a_in_HSE06_MHz": 3.65, "axial_b_MHz": {"HSE06": -5.52, "DD-PBE0": -5.39, "r²SCAN": -5.77, "PBEsol": -6.21}, "principal_values_in_HSE06_MHz": [-42.8, -26.2, -26.1], "axis_of_b_in_HSE06": "0.58 0.11 0.80", "quadrupole_coupling_eQVzz/h_MHz": {"HSE06": 2.48, "DD-PBE0": 2.53, "r²SCAN": 2.31, "PBEsol": 2.12}, "η_in_HSE06": 0.65}, {"nucleus": "¹⁷O", "count": 3, "place_Å": "-0.85 1.76 0.83", "from_the_nearest_atom_with_the_most_spin_Å": 2.13, "neighbours": "3 Al at 1.76 to 1.88 Å and 1 Rh at 2.13 Å", "spin_on_each_atom": {"HSE06": 0.053, "DD-PBE0": 0.051, "r²SCAN": 0.057, "PBEsol": 0.065}, "spin_in_its_sphere_in_HSE06": {"s": 0.005, "p": 0.037}, "isotropic_a_MHz": {"HSE06": -23.4, "DD-PBE0": -23.6, "r²SCAN": -24.9, "PBEsol": -22.5}, "core's_part_of_a_in_HSE06_MHz": 3.06, "axial_b_MHz": {"HSE06": -4.83, "DD-PBE0": -4.68, "r²SCAN": -5.15, "PBEsol": -5.46}, "principal_values_in_HSE06_MHz": [-33.1, -18.7, -18.5], "axis_of_b_in_HSE06": "-0.42 0.89 0.18", "quadrupole_coupling_eQVzz/h_MHz": {"HSE06": 2.03, "DD-PBE0": 2.07, "r²SCAN": 1.93, "PBEsol": 1.81}, "η_in_HSE06": 0.69}, {"nucleus": "²⁷Al", "count": 1, "place_Å": "0.00 0.00 -2.66", "from_the_nearest_atom_with_the_most_spin_Å": 2.66, "neighbours": "6 O at 1.91 to 1.93 Å", "spin_on_each_atom": {"HSE06": -0.004, "DD-PBE0": -0.004, "r²SCAN": -0.004, "PBEsol": -0.003}, "spin_in_its_sphere_in_HSE06": {"s": -0.001, "p": -0.001, "d": -0.001}, "isotropic_a_MHz": {"HSE06": -2.68, "DD-PBE0": -2.67, "r²SCAN": -2.83, "PBEsol": -3.12}, "axial_b_MHz": {"HSE06": 0.78, "DD-PBE0": 0.79, "r²SCAN": 0.78, "PBEsol": 0.73}, "principal_values_in_HSE06_MHz": [-3.46, -3.46, -1.12], "axis_of_b_in_HSE06": "0.00 0.00 1.00", "quadrupole_coupling_eQVzz/h_MHz": {"HSE06": 1.65, "DD-PBE0": 1.7, "r²SCAN": 1.46, "PBEsol": 1.41}, "η_in_HSE06": 0.0}, {"nucleus": "²⁷Al", "count": 3, "place_Å": "0.00 2.69 -0.57", "from_the_nearest_atom_with_the_most_spin_Å": 2.75, "neighbours": "6 O at 1.81 to 2.08 Å", "spin_on_each_atom": {"HSE06": -0.002, "DD-PBE0": -0.002, "r²SCAN": -0.001, "PBEsol": -0.001}, "spin_in_its_sphere_in_HSE06": {"s": -0.001, "p": -0.001}, "isotropic_a_MHz": {"HSE06": -2.31, "DD-PBE0": -2.35, "r²SCAN": -2.45, "PBEsol": -2.2}, "axial_b_MHz": {"HSE06": 0.78, "DD-PBE0": 0.79, "r²SCAN": 0.79, "PBEsol": 0.77}, "principal_values_in_HSE06_MHz": [-3.15, -3.04, -0.75], "axis_of_b_in_HSE06": "0.02 0.98 -0.21", "quadrupole_coupling_eQVzz/h_MHz": {"HSE06": -3.16, "DD-PBE0": -3.2, "r²SCAN": -3.02, "PBEsol": -3.01}, "η_in_HSE06": 0.38}, {"nucleus": "¹⁷O", "count": 3, "place_Å": "3.93 -1.44 0.75", "from_the_nearest_atom_with_the_most_spin_Å": 4.25, "neighbours": "4 Al at 1.80 to 2.08 Å", "spin_on_each_atom": {"HSE06": 0.003, "DD-PBE0": 0.002, "r²SCAN": 0.003, "PBEsol": 0.004}, "spin_in_its_sphere_in_HSE06": {"p": 0.002}, "isotropic_a_MHz": {"HSE06": -1.84, "DD-PBE0": -1.7, "r²SCAN": -2.17, "PBEsol": -2.63}, "core's_part_of_a_in_HSE06_MHz": 0.11, "axial_b_MHz": {"HSE06": -0.27, "DD-PBE0": -0.26, "r²SCAN": -0.29, "PBEsol": -0.34}, "principal_values_in_HSE06_MHz": [-2.38, -1.62, -1.53], "axis_of_b_in_HSE06": "0.82 -0.56 -0.05", "quadrupole_coupling_eQVzz/h_MHz": {"HSE06": -2.24, "DD-PBE0": -2.25, "r²SCAN": -2.15, "PBEsol": -2.08}, "η_in_HSE06": 0.92}, {"nucleus": "²⁷Al", "count": 3, "place_Å": "-2.40 1.39 -2.29", "from_the_nearest_atom_with_the_most_spin_Å": 3.59, "neighbours": "6 O at 1.78 to 2.00 Å", "spin_on_each_atom": {"HSE06": 0.002, "DD-PBE0": 0.001, "r²SCAN": 0.002, "PBEsol": 0.002}, "spin_in_its_sphere_in_HSE06": {"p": 0.001, "d": 0.001}, "isotropic_a_MHz": {"HSE06": 1.31, "DD-PBE0": 1.09, "r²SCAN": 1.46, "PBEsol": 2.31}, "axial_b_MHz": {"HSE06": 0.4, "DD-PBE0": 0.4, "r²SCAN": 0.4, "PBEsol": 0.42}, "principal_values_in_HSE06_MHz": [2.12, 1.15, 0.66], "axis_of_b_in_HSE06": "-0.57 0.68 -0.46", "quadrupole_coupling_eQVzz/h_MHz": {"HSE06": -6.51, "DD-PBE0": -6.57, "r²SCAN": -6.27, "PBEsol": -6.27}, "η_in_HSE06": 0.4}, {"nucleus": "¹⁷O", "count": 3, "place_Å": "-3.16 0.13 -3.65", "from_the_nearest_atom_with_the_most_spin_Å": 4.83, "neighbours": "4 Al at 1.84 to 2.00 Å", "spin_on_each_atom": {"HSE06": 0.003, "DD-PBE0": 0.003, "r²SCAN": 0.003, "PBEsol": 0.004}, "spin_in_its_sphere_in_HSE06": {"p": 0.002}, "isotropic_a_MHz": {"HSE06": -1.34, "DD-PBE0": -1.25, "r²SCAN": -1.66, "PBEsol": -1.93}, "core's_part_of_a_in_HSE06_MHz": 0.14, "axial_b_MHz": {"HSE06": -0.29, "DD-PBE0": -0.28, "r²SCAN": -0.33, "PBEsol": -0.37}, "principal_values_in_HSE06_MHz": [-1.93, -1.06, -1.04], "axis_of_b_in_HSE06": "0.59 -0.08 0.80", "quadrupole_coupling_eQVzz/h_MHz": {"HSE06": 3.04, "DD-PBE0": 3.05, "r²SCAN": 2.93, "PBEsol": 2.84}, "η_in_HSE06": 0.42}], "agreement_between_methods": {"about": "Each is against HSE06. The overlap is 1 − Σ|s − s′|/Σ(|s| + |s′|) over all atoms, and is 1 where their spins are the same. The counts and the mean are over the shells above that have a principal value of 5 MHz or more in HSE06, and the mean is of the changes' sizes, in the principal value whose axis lies nearest to that of HSE06's largest.", "DD-PBE0": {"overlap_of_the_atoms'_spins": 0.99, "shells_with_the_same_sign_of_a": "3 of 3", "same_strongest_shell": true, "mean_change_in_the_largest_principal_value_percent": 4}, "r²SCAN": {"overlap_of_the_atoms'_spins": 0.99, "shells_with_the_same_sign_of_a": "3 of 3", "same_strongest_shell": true, "mean_change_in_the_largest_principal_value_percent": 11}, "PBEsol": {"overlap_of_the_atoms'_spins": 0.95, "shells_with_the_same_sign_of_a": "3 of 3", "same_strongest_shell": false, "mean_change_in_the_largest_principal_value_percent": 15}}, "host_crystal": {"space_group": "R-3c", "primitive_cell_Å": ["-4.7596 0.0000 0.0000", "2.3798 -4.1219 0.0000", "-2.3798 1.3740 4.3321"], "supercell_matrix": [[-2, -3, -1], [0, 2, -1], [3, 0, -1]], "nearest_image_Å": 12.7}, "run_times": ["a rough start in PBEsol or PBEsol+U, an HSE06 relaxation, and the couplings in HSE06 and then in the three other methods, in VASP (190 atoms): 4,955 s on 16 vCPUs (Intel Xeon)."]}